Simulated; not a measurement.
{"formula": "La21Fe8Sn7C12", "space_group": "Fm-3m", "property": "relaxed structure and formation energy", "method": {"name": "r²SCAN", "program": "dft", "known_error": "On magnetic metals in our tests, it missed measured formation enthalpies by 0.08 eV per atom and volumes by 2% on average. Its competing phases and elements may have used any of our builds. Put on one zero, their energies agreed within 0.13 meV per atom in nine of ten, but about one magnetic run in fifty ended in another state."}, "notes": ["A learned potential took the relaxation's first steps, and DFT finished it. No distortion of lower symmetry was looked for, except any that an order of spins or orbitals brings, so the crystal may be unstable against one.", "The values with spin–orbit coupling rest on a further run, with no atom moved and the spins started along c. All the others leave it out.", "The hull is built from a list of measured and predicted phases of these elements, in the same method. Most of those were relaxed by a learned potential and then loosely by DFT, which in a few left the potential's cell as it was.", "In our tests the cohesive energies of 22 transition metals missed by 0.4 eV per atom on average, and a compound carries its elements' errors in proportion.", "The states at the Fermi level are averaged over about 0.1 eV.", "A label such as La1 counts that element's sites, in the structure's order.", "Our list of phases has no other structure of this formula, so none was compared.", "r²SCAN puts the magnetic metals Cr, Fe and Co too low in energy beside many of their compounds, so one that has been made can seem unstable, most of all where that element is among its competing phases. In our tests, the formation energies of CoSb, Co₂P, Zr₂Co, HfCo₂, FeGe, FeSi and Cr₃Si lay about 0.1 to 0.2 eV per atom above measured ones, but those of Pt's alloys with Cr or Fe (CrPt₃, FePt, FePt₃ and Fe₃Pt) lay about as far below. r²SCAN puts grey tin, the reference for Sn, about 0.1 eV per atom too far below white tin, the metal (against the real difference in Mehl et al., arXiv:2010.07168). So a metal's formation energy can be about 0.1 eV too high for each Sn atom, as our fit to measured intermetallics also finds, with a wide scatter. That changes its energy above the hull only where elemental Sn is a competing phase.", "r²SCAN can give a metal moments that are too large, or that the real one lacks, and can choose the wrong order."], "caution": "Some of these results are doubtful; see the notes after them.", "values": {"formation_energy_eV_per_atom": -0.501, "energy_above_hull_meV_per_atom": 0, "cohesive_energy_eV_per_atom": 5.38, "band_gap_eV": 0.0, "states_at_fermi_level_per_eV_per_atom": 0.36, "unenhanced_sommerfeld_coefficient_mJ_per_K2_per_mol_of_atoms": 0.85, "density_g_per_cm3": 6.35, "volume_Å3_per_atom": 23.62, "magnetic_order": "antiferromagnetic", "kind_of_order_is_decided_in_this_method": true, "net_moment_μB_per_formula_unit": 0.0, "formation_energy_with_spin_orbit_eV_per_atom": -0.504, "band_gap_with_spin_orbit_eV": 0.0, "states_at_fermi_level_with_spin_orbit_per_eV_per_atom": 0.36, "dimensions_of_bonding": 3, "is_polar": false, "nearest_neighbours_Å": {"Fe–C": 1.91, "La–C": 2.63, "La–Sn": 3.4}, "neighbours": {"La1": "6 Sn at 3.46 Å and 8 La at 3.88 Å", "La2": "3 C at 2.72 Å, 3 Fe at 3.14 Å, 3 Sn at 3.40 Å and 7 La (1 at 3.88 and 6 at 3.98 Å)", "La3": "2 C at 2.63 Å (87° apart), 2 Fe at 3.28 Å, 3 Sn (2 at 3.45 and 1 at 3.95 Å) and 9 La (1 at 3.80, 4 at 3.95 and 4 at 3.98 Å)", "Fe": "3 C at 1.91 Å, 3 Fe at 2.60 Å and 6 La (3 at 3.14 and 3 at 3.28 Å)", "Sn1": "12 La at 3.95 Å [cuboctahedron]", "Sn2": "9 La (4 at 3.40, 4 at 3.45 and 1 at 3.46 Å)", "C": "2 Fe at 1.91 Å (85° apart) and 4 La (2 at 2.63 and 2 at 2.72 Å) [CFe₂La₄ octahedron, angles 83 to 96°]"}, "lowest_mixture_of_other_formulas": [{"formula": "La3SnC", "space_group": "Pm-3m", "share_of_atoms": 0.457, "formation_energy_eV_per_atom": -0.616, "structure_is_from": "the Materials Project"}, {"formula": "La4C7", "space_group": "P2_1/c", "share_of_atoms": 0.249, "formation_energy_eV_per_atom": -0.325, "structure_is_by_analogy": true}, {"formula": "Fe", "share_of_atoms": 0.167}, {"formula": "La4Sn3", "space_group": "I-43d", "share_of_atoms": 0.127, "formation_energy_eV_per_atom": -0.931, "structure_is_by_analogy": true}], "energy_above_that_mixture_meV_per_atom": -20}, "measured": ["Measured at an unlisted temperature: a = 16.603 Å (Benbow et al., Journal of the American Chemical Society, 2009; COD 4104276). The relaxed volume is 0.9% smaller. In the measured cell, the relaxed fractional coordinates put every atom within 0.04 Å of its measured place.", "Measured: volume 23.84 Å³/atom (293 K, diffraction)."], "structure": {"cell": {"a": 16.553}, "sites": [["La", "4a", 0, 0, 0], ["La", "32f", 0.1354, 0.1354, 0.1354], ["La", "48i", 0.5, 0.1688, 0.1688], ["Fe", "32f", 0.3055, 0.3055, 0.3055], ["Sn", "4b", 0.5, 0.5, 0.5], ["Sn", "24e", 0.2092, 0, 0], ["C", "48g", 0.1097, 0.25, 0.25]], "relaxed_in": "r²SCAN", "before_relaxation": {"source": "a measured one from the Crystallography Open Database", "space_group": "Fm-3m", "cell": {"a": 16.603}, "sites": [["La", "4a", 0, 0, 0], ["La", "32f", 0.135, 0.135, 0.135], ["La", "48i", 0.5, 0.1699, 0.1699], ["Fe", "32f", 0.3044, 0.3044, 0.3044], ["Sn", "4b", 0.5, 0.5, 0.5], ["Sn", "24e", 0.2111, 0, 0], ["C", "48g", 0.1096, 0.25, 0.25]]}}, "notes_on_the_results": {"notes": ["Through its 3 C, La2 shares edges with 3 Fe, and corners with 9 La (La–C–La 96 to 162°). Through its 2 C, La3 shares an edge with 1 La, and corners with 4 La (La–C–La 96°) and 4 Fe. Through its 3 C, Fe shares edges with 3 La, and corners with 6 La and 3 Fe (Fe–C–Fe 85°). That count leaves out Sn.", "The formation energy is relative to double hcp La, ferromagnetic bcc Fe, grey Sn and graphite.", "The relaxed crystal is itself among the listed phases, one from the Materials Project, and the Materials Project or the COD lists a sample in its space group.", "In its magnetic order, a distortion shifts atoms by up to 0.02 Å, which is averaged out in the structure that is given."]}, "run_times": {"relaxation_and_ground_state": ["The learned potential PET-OMat, first guess at the structure, which DFT may not use (48 atoms): 13 s on 4 vCPUs (AMD EPYC).", "r²SCAN single point (48 atoms, 2×2×2 k-mesh, spin-polarised): 57 s on 4 vCPUs (AMD EPYC).", "r²SCAN single point, 28 runs: from 18 s (48 atoms, 4×4×4 k-mesh, light settings) to 3.0 min (48 atoms, 4×4×4 k-mesh, spin-polarised, light settings) on 16 vCPUs (AMD EPYC), summing to 46 min.", "r²SCAN relaxation, 16 runs (spin-polarised): from 58 s (48 atoms, 5×5×5 k-mesh, 2 steps) to 10 min (48 atoms, 4×4×4 k-mesh, 7 steps) on 16 vCPUs (AMD EPYC), summing to 59 min.", "r²SCAN single point with band energies (96 atoms, 54 k-points, bands at 29 k-points, spin-polarised): 5.8 min on 16 vCPUs (AMD EPYC).", "r²SCAN single point with density of states (96 atoms, 8 k-points, 64-point k-mesh for the density of states, spin-polarised): 2.5 min on 16 vCPUs (AMD EPYC).", "r²SCAN+SOC single point with density of states (96 atoms, 8 k-points, 64-point k-mesh for the density of states): 15 min on 16 vCPUs (AMD EPYC).", "Together these used 34 vCPU-hours."]}}